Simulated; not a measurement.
{"formula": "Ni4B3", "space_group": "C2/c", "property": "phonon-limited electrical resistivity", "method": {"name": "Harmonic phonons and their coupling to the electrons by linear response in PBEsol, without spin–orbit coupling, and then the Boltzmann equation, whose result our own script scales to the converged plasma energy", "program": "dft", "known_error": "In our tests on 16 compounds, which were without spin–orbit coupling, it gave 0.45 to 1.6 times the measured resistivities, and typically 0.75 times."}, "notes": ["The mesh of phonons stands for a supercell 12 Å wide. The electrons' smearing of 0.4 eV, with which the phonons were calculated, can hide a weak charge-density wave. For the sums over the Fermi surface, the phonons and their coupling were interpolated onto a much denser mesh.", "The resistivity that is given without an axis is the inverse of the conductivity's mean over directions, the mean free path is a mean too, and the plasma energy a root mean square.", "In our tests on 19 superconductors, which were without spin–orbit coupling, λ in PBEsol missed the value inferred from experiment by a factor of 1.4 on average.", "It's in PBEsol since the DFT code's linear response in r²SCAN could have outlasted the time that we give a run."], "values": {"resistivity_300K_microohm_cm": 34, "principal_resistivity_300K_microohm_cm": [27, 35, 42], "directions_of_principal_resistivity": ["at 38° to c", "at 50° to a", "along b"], "resistivity_rise_300K_percent_per_K": 0.42, "resistivity_77K_microohm_cm": 3.5, "resistivity_of_8nm_wire_along_best_of_three_axes_300K_microohm_cm": 45, "current_weighted_mean_free_path_300K_nm": 5.8, "drude_lifetime_300K_fs": 17, "electronic_thermal_conductivity_by_wiedemann_franz_300K_W_per_m_K": 22, "plasma_energy_eV": 2.9, "principal_plasma_energy_eV": [2.6, 2.9, 3.2], "directions_of_principal_plasma_energy": ["along b", "at 41° to a", "at 29° to c"], "root_mean_square_fermi_speed_1e6_m_per_s": 0.25, "states_of_both_spins_at_fermi_level_per_eV_per_atom": 0.44, "electron_phonon_coupling_lambda": 0.31, "transport_electron_phonon_coupling": 0.3, "phonon_energy_below_which_half_of_the_transport_coupling_lies_meV": 25, "phonon_energy_below_which_half_of_the_resistivity_at_77K_lies_meV": 17}, "structure": {"cell": {"a": 6.302, "b": 4.856, "c": 7.796, "beta": 101.69}, "sites": [["Ni", "8f", 0.0455, 0.2478, 0.4959], ["Ni", "8f", 0.207, 0.4288, 0.7914], ["B", "4e", 0, 0.919, 0.25], ["B", "8f", 0.2353, 0.0759, 0.9399]], "relaxed_in": "r²SCAN", "starting_structure": "a measured one from the Crystallography Open Database"}, "ground_state": {"method": "r²SCAN", "program": "dft", "energy_above_hull_meV_per_atom": 0, "magnetic_order": "none"}, "notes_on_the_results": {"notes": ["The values aren't for the structure given, but for the one to which it relaxes again in PBEsol, where its volume is 0.9% smaller.", "In μΩ cm, the resistivity is 1207 times the transport coupling, λ_tr, over the square of the plasma energy in eV, times 0.86 for how fully 300 K excites the phonons, and times 0.92 for the rest: the current favours the states that scatter least, and the bands change within kT of the Fermi level. The rise with temperature and the value at 77 K are by Ziman's formula, which at 77 K lay 10 to 80% above the full Boltzmann equation in our tests.", "The wire is a square one along a, the best of three directions at right angles, whose walls scatter every electron diffusely. Wires in other directions may differ: in our two tests on cubic metals, they gave up to 7% more in NiAl, and about twice as much in ReO₃.", "The mean free path isn't scaled to the converged plasma energy, and its convergence with the mesh for the Fermi surface wasn't checked. With an eighth of the points on the mesh for the Fermi surface, the resistivity comes out 2% higher, and changes by up to 3% along single directions, and the wire's differs by under 1%. The full mesh's density of states is within 3% of the converged one. The phonons' own mesh wasn't refined. At q = (0, 0, 0.5), q = (0.5, 0.5, −0.5) and q = (1, 0, −0.5) in the reciprocal axes of the cell that is given, where a distortion would double the primitive cell, the phonons are merely interpolated, so an instability there could be missed."]}, "run_times": {"this_property": ["PBEsol single point (14 atoms, 75 k-points): 6 s on 4 vCPUs (AMD EPYC).", "PBEsol single point (14 atoms, 845 k-points): 10 s on 16 vCPUs (AMD EPYC).", "PBEsol relaxation (14 atoms, 300 k-points, 10 steps): 21 s on 16 vCPUs (AMD EPYC).", "PBEsol DFPT electron–phonon coupling with its ground state, Boltzmann resistivity and Eliashberg equations (14 atoms, 432 k-points, 16-point q-mesh, 8,192-point fine k- and q-mesh): 6.5 h on 60 vCPUs (Intel Xeon).", "Together these used 389 vCPU-hours."]}}